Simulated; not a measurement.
{"formula": "LiCePu2S4", "space_group": "P2/m", "property": "plasma frequency and Fermi velocity", "method": {"name": "r²SCAN", "program": "The DFT code and BoltzTraP2 26.3.1", "known_error": "In our tests on 28 metals, its plasma frequencies missed the measured ones by 13% in the median and were mostly too high, most of all in the magnets Fe and FeSn, at 1.7 and 2.6 times the measured."}, "notes": ["BoltzTraP2 interpolated the bands from 1170 irreducible k-points. The sums over the Fermi surface are at 300 K, without spin–orbit coupling. The plasma frequency is Drude's, unscreened. All electrons are taken to have one mean free path λ, which isn't calculated. Correlations that make electrons heavier are left out.", "In reality an actinide's 5f bands are much changed by spin–orbit coupling and by correlation, which are left out, so these figures are only a rough guide wherever those bands reach the Fermi level.", "These are the figures of the magnetic order that is given, and can change much with that order.", "Where Ce's 4f states lie at the Fermi level, their correlation can make the real velocity and plasma frequency far lower.", "The remaining notes are on the crystal's structure and ground state.", "r²SCAN leaves the 4f electron of trivalent Ce at the Fermi level, which can make an insulator a metal. A partly filled 4f shell has several states in r²SCAN, and a calculation can end in one that is up to 0.1 eV per atom above the lowest.", "A partly filled 5f shell has several states in r²SCAN, and a calculation can end in one that is up to 0.1 eV per atom above the lowest, with another gap and another ranking of the magnetic orders. In our tests, r²SCAN's volumes for metals with moments on plutonium ran from 6% too small to 10% too large.", "The ground state's moments on plutonium are the spins alone, without the orbital moments that spin–orbit coupling brings. The real moments on plutonium, and their order, may be quite different, and in many such metals they vanish.", "DFT can miss strong correlation in the 5f bands of plutonium, so the real states at the Fermi level may be quite different.", "r²SCAN can give a metal moments that are too large, or that the real one lacks, and can choose the wrong order."], "caution": "The crystal's structure or ground state is in some doubt; see the notes after the results.", "values": {"plasma_frequency_eV": 0.76, "rms_fermi_velocity_1e5_m_per_s": 1.05, "resistivity_times_mean_free_path_1e-16_ohm_m2": 107, "lowest_plasma_frequency_eV": 0.44, "highest_plasma_frequency_eV": 1.0, "resistivity_times_mean_free_path_along_best_axis_1e-16_ohm_m2": 64.9, "resistivity_times_mean_free_path_along_worst_axis_1e-16_ohm_m2": 275}, "structure": {"cell": {"a": 7.026, "b": 3.997, "c": 6.842, "beta": 109.05}, "sites": [["Li", "1a", 0, 0, 0], ["Ce", "1f", 0, 0.5, 0.5], ["Pu", "1e", 0.5, 0.5, 0], ["Pu", "1g", 0.5, 0, 0.5], ["S", "2m", 0.2511, 0, 0.7577], ["S", "2n", 0.2473, 0.5, 0.2447]], "relaxed_in": "r²SCAN", "starting_structure": "a calculated one from the Alexandria database"}, "ground_state": {"method": "r²SCAN", "program": "dft", "energy_above_hull_meV_per_atom": 42, "magnetic_order": "antiferromagnetic"}, "notes_on_the_results": {"notes": ["The plasma frequency is 1.00 eV along b, 0.73 at 8° from the normal to the ab plane and 0.44 at 8° from a, with a root mean square of 0.76. On their own k-mesh, these sums have 0.45 states per eV and atom at the Fermi level.", "The resistivity times λ is 64.9 × 10⁻¹⁶ Ω m² along b, 112 at 4° from the normal to the ab plane and 275 at 4° from a, with a harmonic mean of 107.", "The remaining notes are on the crystal's structure and ground state.", "In its magnetic order, a distortion shifts atoms by up to 0.02 Å, which is averaged out in the structure that is given.", "Spin–orbit coupling takes the ground state's density of states at the Fermi level from 0.47 to 0.70 per eV per atom. So large a change may come from a sharp peak, and is then unreliable."]}, "run_times": {"this_property": ["r²SCAN single point with band energies, 9 runs (16 atoms, 240 k-points, spin-polarised): from 4.2 min (bands at 320 k-points) to 27 min (bands at 390 k-points) on 16 vCPUs, summing to 99 min.", "BoltzTraP2, band interpolation and Boltzmann transport, 4 runs (16 atoms, 20 bands): from 3 s (65 irreducible k-points) to 9 s (1,170 irreducible k-points) on 4 vCPUs (AMD EPYC), summing to 18 s.", "Together these used 26 vCPU-hours."]}}